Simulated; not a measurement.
{"formula": "RbAgGa2Cl8", "space_group": "P-3", "property": "relaxed structure and formation energy", "method": {"name": "r²SCAN+rVV10", "program": "dft"}, "notes": ["A learned potential took the relaxation's first steps, and DFT finished it. No distortion of lower symmetry was looked for, except any that an order of spins or orbitals brings, so the crystal may be unstable against one.", "The hull is built from a list of measured and predicted phases of these elements, in the same method. Most of those were relaxed by a learned potential and then loosely by DFT, which in a few left the potential's cell as it was.", "In our tests the cohesive energies of 22 transition metals missed by 0.4 eV per atom on average, and a compound carries its elements' errors in proportion.", "A label such as Cl1 counts that element's sites, in the structure's order.", "The formation energy is relative to bcc Rb, fcc Ag, α-Ga and Cl₂ molecules.", "Our list of phases has no other structure of this formula, so none was compared.", "r²SCAN+rVV10 puts Cu's and Ag's filled d levels too high, so such a compound's gap is typically 1 to 2 eV too narrow, and can close."], "structure": {"cell": {"a": 6.319, "c": 9.174}, "sites": [["Rb", "1a", 0, 0, 0], ["Ag", "1b", 0, 0, 0.5], ["Ga", "2d", "1/3", "2/3", 0.2473], ["Cl", "2d", "1/3", "2/3", 0.0093], ["Cl", "6g", -0.0002, 0.3407, 0.3192]], "relaxed_in": "r²SCAN+rVV10", "before_relaxation": {"source": "a calculated one from the Alexandria database", "space_group": "P-3", "cell": {"a": 6.579, "c": 9.665}, "sites": [["Rb", "1a", 0, 0, 0], ["Ag", "1b", 0, 0, 0.5], ["Ga", "2d", "1/3", "2/3", 0.2515], ["Cl", "2d", "1/3", "2/3", 0.0234], ["Cl", "6g", 0.0186, 0.3408, 0.3201]]}}, "values": {"formation_energy_eV_per_atom": -1.493, "energy_above_hull_meV_per_atom": 0, "cohesive_energy_eV_per_atom": 3.21, "band_gap_eV": 3.54, "gap_is_direct": false, "least_direct_gap_eV": 3.6, "density_g_per_cm3": 3.23, "volume_Å3_per_atom": 26.44, "magnetic_order": "none", "dimensions_of_bonding": 3, "is_polar": false, "nearest_neighbours_Å": {"Ga–Cl": 2.18, "Ag–Cl": 2.72, "Rb–Cl": 3.63}, "neighbours": {"Rb": "12 Cl (6 at 3.63 and 6 at 3.65 Å) [RbCl₁₂ cuboctahedron]", "Ag": "6 Cl at 2.72 Å [AgCl₆ octahedron, angles 87 to 93°]", "Ga": "4 Cl (1 at 2.18 and 3 at 2.19 Å) [GaCl₄ tetrahedron]", "Cl1": "1 Ga at 2.18 Å and 3 Rb at 3.65 Å", "Cl2": "1 Ga at 2.19 Å, 1 Ag at 2.72 Å (Ga–Cl–Ag 123°) and 1 Rb at 3.63 Å"}, "lowest_mixture_of_other_formulas": [{"formula": "AgGaCl4", "space_group": "P2_1/c", "share_of_atoms": 0.5, "formation_energy_eV_per_atom": -1.174, "structure_is_by_analogy": true}, {"formula": "RbGaCl4", "space_group": "Pnma", "share_of_atoms": 0.5, "formation_energy_eV_per_atom": -1.806, "structure_is_from": "the Materials Project"}], "energy_above_that_mixture_meV_per_atom": -3}, "notes_on_the_results": {"notes": ["Through its 6 Cl, Ag shares corners with 6 Ga. Through its 4 Cl, Ga shares corners with 3 Ag. That count leaves out Rb.", "No moments survive from a start with parallel spins.", "The band gap is indirect, from M to Γ. The least direct gap lies at Γ."], "on_the_method": {"known_error": "On compounds with a large volume per atom in our tests, it missed measured formation enthalpies by 0.06 eV per atom and volumes by 1.7% on average. Its competing phases and elements may have used any of our builds. Put on one zero, their energies agreed within 0.13 meV per atom in nine of ten, but about one magnetic run in fifty ended in another state."}}, "run_times": {"relaxation_and_ground_state": ["The learned potential PET-MAD, first guess at the structure, which DFT may not use (12 atoms): 13 s on 4 vCPUs (AMD EPYC).", "r²SCAN+rVV10 single point (12 atoms, 24 k-points, spin-polarised): 13 s on 4 vCPUs (Intel Xeon).", "r²SCAN+rVV10 single point (12 atoms, 150 k-points): 7 s on 16 vCPUs (Intel Xeon).", "r²SCAN+rVV10 relaxation (12 atoms, 24 k-points, 7 steps): 28 s on 4 vCPUs (Intel Xeon).", "r²SCAN+rVV10 single point with band energies (12 atoms, 36 k-points, bands at 39 k-points): 7 s on 16 vCPUs (Intel Xeon).", "r²SCAN+rVV10 single point with band energies (12 atoms, 36 k-points, bands at 10 k-points): 12 s on 4 vCPUs (Intel Xeon).", "Together these used 8.1 vCPU-minutes."]}}